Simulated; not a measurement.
{"formula": "Ni5CoBr12", "space_group": "C2/m", "property": "effective masses", "method": {"name": "r²SCAN+U+rVV10 without spin–orbit coupling or phonons, as the bare bands' conductivity masses, averaged over each edge's carriers at 300 K", "program": "The DFT code and BoltzTraP2 26.3.1"}, "notes": ["A carrier's mass is the harmonic mean over directions.", "The distance to the next band is the least at one k-point, among the states within 0.1 eV of the edge.", "A density-of-states mass is that of one band with both spins which would hold as many carriers.", "Spin–orbit coupling splits a degenerate valence top, and can make the holes' density-of-states mass lighter.", "The moments are held in their order, which a real crystal may have lost at 300 K. Another order, even of nearly the same energy, can halve or double a heavy mass.", "Values are capped at 50 mₑ. A heavier mass is only rough, and the interpolation's noise can make it far too light.", "The calculated cell is nearly 3 copies of a smaller one. That folds the bands, so the next band can be the same one, brought from another wavevector.", "These masses can depend strongly on the U, and with the same U two codes differed by a quarter in one of our tests. Real carriers in such a crystal may hop as small polarons, which are left out.", "The remaining notes are on the crystal's structure and ground state.", "In our tests on five chlorides and bromides, the gap in r²SCAN with a U was up to 1.5 eV too narrow.", "r²SCAN+U+rVV10 can choose the wrong magnetic order, or give one to a crystal that really has none."], "caution": "Some of these results are doubtful; see the notes after them.", "values": {"electron_mass_mₑ": 4.8, "electron_masses_by_direction_mₑ": {"along a": 3.3, "along b": 3.3, "normal to the ab plane": "over 50"}, "electron_mass_within_layers_mₑ": 3.3, "electron_density_of_states_mass_mₑ": 12, "effective_density_of_conduction_states_at_300_K_per_cm3": 1.1e+21, "distance_to_the_next_conduction_band_of_its_spin_eV": 0.0, "distance_to_the_conduction_bottom_of_the_other_spin_eV": 0.02, "hole_mass_mₑ": 2.3, "hole_masses_by_direction_mₑ": {"along a": 1.6, "along b": 1.6, "normal to the ab plane": "over 50"}, "hole_mass_within_layers_mₑ": 1.6, "hole_density_of_states_mass_mₑ": 3.7, "effective_density_of_valence_states_at_300_K_per_cm3": 1.8e+20, "distance_to_the_next_valence_band_of_its_spin_eV": 0.0, "distance_to_the_valence_top_of_the_other_spin_eV": 0.05}, "structure": {"cell": {"a": 6.362, "b": 11.019, "c": 12.427, "beta": 80.18}, "sites": [["Ni", "2a", 0, 0, 0], ["Ni", "4g", 0, 0.3334, 0], ["Ni", "4h", 0, 0.1667, 0.5], ["Co", "2d", 0, 0.5, 0.5], ["Br", "4i", 0.1229, 0, 0.6175], ["Br", "4i", 0.2946, 0, 0.1165], ["Br", "8j", 0.2055, 0.1666, 0.8835], ["Br", "8j", 0.1298, 0.331, 0.6175]], "relaxed_in": "r²SCAN+U+rVV10 (U = 2.4 eV on Ni and 2.3 eV on Co)", "starting_structure": "a calculated one from the Alexandria database"}, "ground_state": {"method": "r²SCAN+U+rVV10", "program": "dft", "energy_above_hull_meV_per_atom": 0, "magnetic_order": "ferrimagnetic"}, "notes_on_the_results": {"notes": ["Electrons: 3.27 mₑ along a, 3.27 along b and 100 normal to the ab plane, with a harmonic mean of 4.83. Within the layers the harmonic mean is 3.27. Their density-of-states mass, that of one band with both spins which would hold as many carriers as all their valleys do, is 12.2 mₑ. At the edge's own wavevector, the next band of its spin lies 0.10 eV higher. Among the states within 0.1 eV of the edge, that vertical distance falls to zero. The other spin's edge lies about 0.02 eV higher.", "Holes: 1.55 mₑ along a, 1.55 along b and 280 normal to the ab plane, with a harmonic mean of 2.32. Within the layers the harmonic mean is 1.55. Their density-of-states mass, that of one band with both spins which would hold as many carriers as all their valleys do, is 3.71 mₑ. Two bands of one spin meet at the edge, to within 5 meV. The other spin's edge lies about 0.05 eV lower.", "The interpolation failed our checks on a uniform k-mesh of 147 points, so these masses are from one of 384, with any finer points near the band edges."], "on_the_method": {"known_error": "We have no test on magnets or on bands as narrow as its electrons', whose masses depend strongly on the functional and the U, and whose real carriers often hop as small polarons."}}, "run_times": {"this_property": ["r²SCAN+U+rVV10 single point with band energies, 20 runs (18 atoms, 96 k-points, spin-polarised): from 18 s (bands at 44 k-points) to 3.3 min (bands at 255 k-points) on 16 vCPUs, summing to 22 min.", "BoltzTraP2, band interpolation and Boltzmann transport (18 atoms, 21 bands, 730 irreducible k-points): 34 s on 4 vCPUs (AMD EPYC).", "BoltzTraP2, band interpolation and Boltzmann transport (18 atoms, 21 bands, 2,354 irreducible k-points): 4.8 min on 32 vCPUs (AMD EPYC).", "Together these used 8.5 vCPU-hours."]}}